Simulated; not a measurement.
{"formula": "SrBiO3", "space_group": "C2/c", "property": "point defect", "of": {"defect": "Sr vacancy"}, "method": {"name": "r²SCAN supercell at one k-point, searched from several starting structures in PBEsol, corrected for its size, and set against HSE06's band edges", "program": "VASP 6.6.1, with our DFT code for the band edges and the permittivity, and pydefect 0.10.1 for the correction"}, "notes": ["Charges from +2 to −2 were calculated, in a supercell of 60 atoms whose images lie 10.3 Å apart. There, at one mean-value k-point, away from Γ, VASP relaxed 14 defect structures with PBEsol, and then, with r²SCAN, the best at each charge that the defect held. A relaxation stops, often at its first step in the second functional, once it is predicted to gain under 4 meV more in the first or 8 meV in the second, and that gain is counted. One that runs out of steps may have up to 50 meV left. The size correction (after Kumagai and Oba) uses a static permittivity of 23 to 31 by axis.", "The band edges are HSE06's, by our DFT code, 1.4 eV apart. Aligned by the mean electrostatic potential, HSE06's valence-band top lies 0.37 eV below r²SCAN's, and its conduction-band bottom 0.12 eV above r²SCAN's, whose gap is 0.89 eV with the supercell's settings. These values leave out spin–orbit coupling, which narrows the ground state's gap by 0.07 eV. Unless it is said below, a deep level stays put while those edges move, so its depth changes by that edge's shift."], "caution": "Some of these results are doubtful; see the notes after them.", "values": {"stable_charges": null, "transition_levels": null, "formation_energy_with_fermi_level_at_valence_band_top_eV": null, "formation_energy_with_fermi_level_in_mid_gap_eV": null}, "structure": {"cell": {"a": 10.582, "b": 6.047, "c": 10.328, "beta": 109.21}, "sites": [["Sr", "8f", 0.1371, 0.2038, 0.6311], ["Bi", "4c", 0.25, 0.25, 0], ["Bi", "4e", 0, 0.276, 0.25], ["O", "8f", 0.0786, 0.2313, 0.0647], ["O", "8f", 0.1523, 0.4587, 0.8309], ["O", "8f", 0.1759, 0.027, 0.3736]], "relaxed_in": "r²SCAN", "starting_structure": "a calculated one from the Alexandria database"}, "ground_state": {"method": "r²SCAN", "program": "our DFT code", "energy_above_hull_meV_per_atom": 14, "magnetic_order": "none"}, "notes_on_the_results": {"notes": ["The defect's levels aren't settled, since at a charge of +2 and +1 the whole cell rearranged. Started from the same rearrangement, the perfect supercell gains nothing that matters in PBEsol, so the rearrangement is the defect's own, and reaches too far for this cell.", "The study goes on without counting those runs of the defect, so none of the numbers below is settled. That leaves no calculated state at a charge of +2 and +1, though one there may be stable. It may lie far lower, so any formation energy below may be far too high, and any charge beyond those that were calculated is a guess. As the Fermi level rises through the gap, the defect's charge goes from 0 to −2. (0/−2) isn't settled: at a charge of −1, its hole might trap itself in so polar a crystal, and no distortion that would trap it was calculated. Whatever that state's energy, the charges 0 and −2 cross 0.89 eV above the valence-band top and 0.50 eV below the conduction-band bottom. The charge of 0 may not be stable at all, since the state at a charge of −1 may lie lower.", "At a charge of 0, its 7 nearest O (at first 2.51 to 3.02 Å away) move by 0.2 to 0.6 Å outwards. At a charge of −2, its 7 nearest O (at first 2.51 to 3.02 Å away) move by 0.1 to 0.5 Å outwards.", "Formation energy, not settled: 1.04 eV with the Fermi level in mid-gap (1.04 eV at the valence-band top and 0.05 eV at the conduction-band bottom), with a chemical potential, counted from the element at 0 K, of −5.53 eV for Sr, in equilibrium with solid Sr₄Bi₂O₉ (structure by analogy), solid SrBi₂O₄ from the Materials Project and solid Sr₂Bi₂O₇ (structure by analogy). By these energies the crystal can't form from O₂ at 1000 K and 1 bar (−1.10 eV for O), so, of the growths that its competing phases allow, the one that needs the least of that gas is taken, whether or not it is the best. These energies put the crystal 11 meV per atom above its competing phases of other formulas, which is within the functional's error, so it is taken as level with them, which narrows the chemical potentials' range or fixes them.", "At a charge of +2, +1, 0 and −2 at least one starting structure didn't settle, or rearranged the whole cell, and is left out.", "These further numbers aren't settled. A state at a charge of −1 isn't counted, since a carrier might trap itself more deeply. States at a charge of +2 and +1 aren't counted, since the whole cell rearranged. If they are counted, then by r²SCAN's own states, at +2, +1, 0, −1 and −2, the metastable (−1/−2) lies 0.45 eV above the valence-band top, (+2/−2) lies 0.46 eV below the conduction-band bottom and the uncounted state at a charge of +1 misses being stable by 0.13 eV. A carrier in a wide orbital is counted from its band edge there, and moves with it from r²SCAN to HSE06. The energy of so spread a hole depends on the cell. At its one k-point, the perfect crystal's highest filled level lies 0.00 eV below the valence-band top. The formation energy in mid-gap is then 0.50 eV, under the conditions of growth that favour the defect most.", "The remaining notes are on the crystal's structure and ground state.", "The crystal lies 14 meV per atom above another structure of this formula, a measured one (COD 1008815) in space group P2_1/c.", "At its size, the gap in r²SCAN is typically 20 to 40% too narrow, by our tests, and can be under half the real one."], "on_the_method": {"known_error": "This sort of defect wasn't checked systematically, but donors' levels deeper than 0.1 eV were 0.4 eV from measured ones on average, and anion vacancies' 0.6 eV; formation energies were 0.5 eV off for Schottky and Frenkel pairs, nearly all in halides, and a like calculation of neutral oxygen vacancies was 0.8 eV off."}}, "run_times": {"this_property": ["Our DFT code, r²SCAN single point (20 atoms, 32 k-points): 10 s on 4 vCPUs (AMD EPYC).", "Our DFT code, HSE06 single point with band energies (20 atoms, 64 k-points, bands at 2 k-points): 3.6 min on 16 vCPUs (Intel Xeon).", "Our DFT code, r²SCAN single point with band energies (20 atoms, 64 k-points, bands at 4 k-points): 13 s on 4 vCPUs (AMD EPYC).", "Our DFT code, r²SCAN DFPT Γ-point phonons, permittivity and Born charges with their ground state (20 atoms, 72 k-points, further k-points of its own for the field's response): 2.0 min on 16 vCPUs (AMD EPYC).", "pydefect, finite-size charge corrections, 15 runs: 2 to 3 s each on 4 vCPUs, summing to 38 s.", "Its runs, timed or not, include those on the perfect crystal, and any on an element, but not those behind its hull of competing phases."]}}